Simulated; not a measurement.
{"formula": "LiMg4Os2H13", "space_group": "P6_3/mmc", "property": "point defect", "of": {"defect": "Mg on Li's site"}, "method": {"name": "r²SCAN supercell at one k-point, searched from several starting structures in PBEsol, corrected for its size, and set against HSE06's band edges", "program": "VASP 6.6.1, with our DFT code for the band edges and the permittivity, and pydefect 0.10.1 for the correction"}, "notes": ["Charges from +1 to −1 were calculated, in a supercell of 160 atoms whose images lie 9.4 Å apart. There, at one mean-value k-point, away from Γ, VASP relaxed eleven defect structures with PBEsol, and then, with r²SCAN, the best at each charge that the defect held. A relaxation stops, often at its first step in the second functional, once it is predicted to gain under 4 meV more in the first or 8 meV in the second, and that gain is counted. One that runs out of steps may have up to 50 meV left. The size correction (after Kumagai and Oba) uses a static permittivity of 8.5 to 18.9 by axis.", "Only the nearest neighbours are listed, so longer bonds may be left out. In such a compound of Os, HSE06's gap may be too wide as well as too narrow, and the levels' depths err with it. The edges' error also passes into the formation energies of charged states, and of those with a shallow or localised carrier.", "The remaining notes are on the crystal's structure and ground state.", "The gap in r²SCAN is typically 20 to 30% too narrow, by our tests.", "With spin–orbit coupling a gap in r²SCAN is usually too narrow, so it needn't be nearer the real one than the gap without."], "caution": "Some of these results are doubtful; see the notes after them.", "structure": {"cell": {"a": 4.696, "c": 18.359}, "sites": [["Li", "2c", "1/3", "2/3", 0.25], ["Mg", "4e", 0, 0, 0.1493], ["Mg", "4f", "1/3", "2/3", 0.5525], ["Os", "4f", "1/3", "2/3", 0.1046], ["H", "2b", 0, 0, 0.25], ["H", "12k", 0.1648, 0.3296, 0.0514], ["H", "12k", 0.4992, 0.9984, 0.1604]], "relaxed_in": "r²SCAN", "starting_structure": "a calculated one from the Materials Project"}, "values": {"host_band_gap_eV": 4.59, "stable_charges": [1, 0], "further_charges_may_be_stable": true, "transition_levels": [{"charges": "+1/0", "above_valence_band_eV": 4.2, "below_conduction_band_eV": 0.39}], "formation_energy_with_fermi_level_at_valence_band_top_eV": {"+1": -2.83, "0": 1.36}, "formation_energy_with_fermi_level_in_mid_gap_eV": -0.54, "growth_for_these_energies": {"chemical_potentials_from_elements_at_0_K_eV": {"Mg": 0.0, "Li": -0.4}, "in_equilibrium_with": ["elemental Mg", "solid Li₄OsH₆ from the Materials Project", "solid Mg₂OsH₄ (structure by analogy)"]}, "unpaired_electrons": {"+1": 0, "0": 1}, "capture_of_a_carrier": {"charge_before": 0, "captures": "hole", "zero_phonon_line_eV": 4.2, "relaxation_energy_eV": 0.6, "mean_phonon_energy_meV": 61, "huang_rhys_factor": 9.8, "classical_barrier_to_nonradiative_capture_eV": 5.34, "emission_peak_if_radiative_eV": 3.59, "emission_width_at_300_K_eV": 0.5}}, "ground_state": {"method": "r²SCAN", "program": "our DFT code", "energy_above_hull_meV_per_atom": 0, "magnetic_order": "none"}, "notes_on_the_results": {"notes": ["Aligned by the mean electrostatic potential, HSE06's valence-band top lies 0.60 eV below r²SCAN's, and its conduction-band bottom 0.28 eV above r²SCAN's, whose gap is 3.71 eV with the supercell's settings. These values leave out spin–orbit coupling, which narrows the ground state's gap by 0.13 eV. Unless it is said below, a deep level stays put while those edges move, so its depth changes by that edge's shift.", "It isn't clear whether one of its orbitals shifts with a band edge from r²SCAN to HSE06, which leaves its acceptor level (between 4.24 and 4.59 eV above the valence-band top) unsettled.", "At a charge of +1, it has 8 H at 2.15 to 2.31 Å, where Li had 6 H at 2.13 Å. At a charge of 0, with one unpaired electron and 70% of the atoms' spin on six Os and one Mg, it has 8 H at 2.02 to 2.34 Å, where Li had 6 H at 2.13 Å, and lies 0.6 Å off the site.", "By these energies the crystal can't form from H₂ at 1000 K and 1 bar (−0.71 eV for H), so the growth that needs the least of that gas is taken, whether or not it is the best.", "At a charge of 0 the defect can capture a hole from the valence-band top, which frees 4.20 eV. The atoms then move, by 2.6 amu^½ Å in mass-weighted distance, and give 0.60 eV to phonons, so the emission peaks at 3.59 eV. Of that relaxation, 0.23 eV is the correction for the cell's size, mostly for the ions' polarisation beyond it. The motion and its forces are only those within the cell. By the forces that set off that motion, the phonons' mean energy is 61 meV, and so the Huang–Rhys factor is 9.8. That makes the band 0.45 eV wide at half its height in the cold, and 0.50 eV at 300 K. The two states' parabolas cross 5.3 eV up, which is the classical barrier to capture without light. Any error in HSE06's gap passes into these energies. Stiff modes rule the phonons' mean energy, so the Huang–Rhys factor is a lower bound. The hole is taken from its band's edge, though by this method it first traps itself in this crystal, by 0.83 eV, which would lower the zero-phonon line by as much. In our tests in GaN, this method's emission peaks were 0.15 to 0.9 eV too low.", "This method has missed carriers that trap themselves on low-spin Co in its oxides, so it may miss one on Os here, and a level near a band edge may in truth be deeper. At a charge of −1 the extra electrons spread widely from each of the search's usual starting structures that settled in PBEsol, whose conduction band lies too low. So three distorted starting structures were relaxed again at a k-point where that band lies 0.22 eV higher. None gave a settled structure with those electrons localised in the gap. A DX centre isn't ruled out.", "These numbers aren't settled, and are only for information. With the Fermi level at the valence-band top, the formation energy came out at 6.16 eV at a charge of −1.", "With the Fermi level less than 2.83 eV above the valence-band top its energy is below zero, so it would form until it had pushed the Fermi level back."], "on_the_method": {"known_error": "This sort of defect wasn't checked systematically, but donors' levels deeper than 0.1 eV were 0.4 eV from measured ones on average, and anion vacancies' 0.6 eV; formation energies were 0.5 eV off for Schottky and Frenkel pairs, nearly all in halides, and a like calculation of neutral oxygen vacancies was 0.8 eV off."}}, "run_times": {"this_property": ["Our DFT code, HSE06 single point with band energies (40 atoms, 16 k-points, bands at 1 k-point): 35 s on 16 vCPUs (AMD EPYC).", "Our DFT code, r²SCAN single point with band energies (40 atoms, 72 k-points, bands at 4 k-points): 14 s on 4 vCPUs (AMD EPYC).", "Our DFT code, r²SCAN DFPT Γ-point phonons, permittivity and Born charges with their ground state (40 atoms, 50 k-points, further k-points of its own for the field's response): 68 s on 16 vCPUs (AMD EPYC).", "pydefect, finite-size charge corrections, 12 runs: 2 to 3 s each on 4 vCPUs (AMD EPYC), summing to 32 s.", "Its runs, timed or not, include those on the perfect crystal, and any on an element, but not those behind its hull of competing phases."]}}